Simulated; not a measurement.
{"formula": "Cs4H2IBr", "space_group": "P2/m", "property": "Bader charges", "method": {"name": "r²SCAN+rVV10, with Bader's analysis of the density", "program": "our DFT code", "known_error": "In our tests on over 100 crystals, our DFT code's and VASP's mean charges of an element differed by 0.01 e in the median, and by about 0.3 e at most, in perchlorates, where our DFT code's match a calculation with all the electrons."}, "notes": ["A Bader charge is not an oxidation state: in a salt it's usually smaller, and in an alloy it also counts how the atoms share the space.", "Our own script averages the atoms' charges, and gives any maximum of the density on a bond between two like atoms of a non-metal or metalloid to those atoms.", "The values leave out spin–orbit coupling.", "The remaining notes are on the crystal's structure and ground state.", "The gap in r²SCAN+rVV10 is typically 20 to 30% too narrow, by our tests."], "structure": {"cell": {"a": 8.401, "b": 4.847, "c": 8.527, "beta": 109.17}, "sites": [["Cs", "2m", 0.2761, 0, 0.7978], ["Cs", "2n", 0.2469, 0.5, 0.2102], ["H", "1a", 0, 0, 0], ["H", "1e", 0.5, 0.5, 0], ["I", "1f", 0, 0.5, 0.5], ["Br", "1g", 0.5, 0, 0.5]], "relaxed_in": "r²SCAN+rVV10", "starting_structure": "a calculated one from the Alexandria database"}, "values": {"mean_charges_e": {"Cs": 0.79, "H": -0.77, "I": -0.79, "Br": -0.84}, "mean_basin_volumes_Å3": {"Cs": 42.3, "H": 23.0, "I": 59.1, "Br": 48.4}}, "ground_state": {"method": "r²SCAN+rVV10", "program": "our DFT code", "energy_above_hull_meV_per_atom": 53, "magnetic_order": "none"}, "run_times": {"this_property": ["Our DFT code, r²SCAN+rVV10 single point with Bader charges (8 atoms, 120 k-points): 45 s on 4 vCPUs (Intel Xeon)."]}}